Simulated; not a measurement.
{"formula": "V2MoTe6", "space_group": "C2/m", "property": "one free layer's structure and bands, and the energy to peel it off the crystal", "method": {"name": "r²SCAN+rVV10, with HSE06 for the gap that is marked so", "program": "dft", "known_error": "Layers with moments or a Hubbard U are all but untested against measurement, and in our tests of r²SCAN+rVV10 on others its exfoliation energies lay within the wide scatter of measurements for three crystals and 35% under the one measurement for a fourth, the gaps of 11 monolayers were on average a fifth narrower than tunnelling spectra give on a substrate (which itself narrows them), and the ionisation energies of three dichalcogenides were within 0.15 eV of the usual values on a substrate, so that with the narrow gaps their affinities came out 0.4 to 0.6 eV too large, while wide-gap BN's ionisation energy was 1.5 eV too small. Those tests were all without HSE06."}, "notes": ["Here k is in the reciprocal vectors of the layer's cell.", "The layer's other figures leave out spin–orbit coupling.", "The free layer keeps the order of spins that it has within the crystal, and no other was tried.", "The shortest contact between the crystal's layers is Te–Te.", "The layer was relaxed with about 14 Å of vacuum between its images, keeping its symmetry, and wasn't tested for distortions or unstable vibrations. Its cell is converged to about 0.3% by its stress, with any steps made between relaxations in fixed cells.", "The space group and the ground state are the bulk crystal's, as are the sizes of the errors in the later notes, though their warnings about the method hold for the layer too.", "The remaining notes are on the crystal's structure and ground state.", "r²SCAN+rVV10 can give a metal moments that are too large, or that the real one lacks, and can choose the wrong order."], "caution": "Some of these results are doubtful; see the notes after them.", "values": {"exfoliation_energy_meV_per_Å2": 22.2, "exfoliation_energy_meV_per_atom": 82, "layer_band_gap_eV": 0.12, "layer_gap_is_direct": null, "layer_least_direct_gap_eV": 0.14, "layer_least_direct_gap_at": "a point near k = (0.18, −0.09)", "layer_band_gap_with_spin_orbit_eV": 0.1, "layer_ionisation_energy_eV": 4.87, "layer_electron_affinity_eV": 4.75, "layer_magnetic_order": "antiferromagnetic", "layer_thickness_between_outermost_nuclei_Å": 3.73, "layer_strain_when_freed_percent": {"least": -0.4, "greatest": -0.2}, "layer_spacing_in_the_crystal_Å": 7.02, "shortest_contact_between_layers_Å": 3.94}, "structure": {"free_layer": {"layer_group_in_its_standard_setting": "c2/m11", "cell": {"a": 3.562, "b": 9.418, "gamma": 100.9}, "columns": ["element", "x", "y", "height_Å", "moment_within_its_sphere_μB"], "atoms": [["V", 0.3498, 0.6996, -0.047, -1.2], ["V", 0.6502, 0.3004, 0.047, 1.2], ["Mo", 0.0, 0.0, 0.0, 0.0], ["Te", 0.8896, 0.7793, -1.866, 0.07], ["Te", 0.5544, 0.1087, -1.841, -0.04], ["Te", 0.2221, 0.4442, -1.54, -0.04], ["Te", 0.7779, 0.5558, 1.54, 0.04], ["Te", 0.4456, 0.8913, 1.841, 0.04], ["Te", 0.1104, 0.2207, 1.866, -0.07]], "relaxed_in": "r²SCAN+rVV10"}, "bulk_crystal": {"cell": {"a": 17.423, "b": 3.571, "c": 8.149, "beta": 113.23}, "sites": [["V", "4i", 0.3482, 0, 0.6988], ["Mo", "2a", 0, 0, 0], ["Te", "4i", 0.1687, 0, 0.0764], ["Te", "4i", 0.1729, 0, 0.5685], ["Te", "4i", 0.495, 0, 0.2528]], "relaxed_in": "r²SCAN+rVV10", "starting_structure": "a calculated one from the Alexandria database"}}, "ground_state": {"method": "r²SCAN+rVV10", "program": "dft", "energy_above_hull_meV_per_atom": 122, "magnetic_order": "antiferromagnetic"}, "notes_on_the_results": {"notes": ["The layer's gap comes out indirect, with its valence top at a point near k = (0.19, −0.09) and its conduction bottom at a point near k = (0.16, 0.09), but by under 0.1 eV, too little for the method to settle.", "In HSE06, by the DFT code, at the same positions and without spin–orbit coupling, the layer's gap is zero. That is from a start with a U on the d or f orbitals (but none in the result), which ends 4 meV per atom below the usual start, with no atom moved. The moments change markedly in HSE06: one on Mo is 1.02 μB, against 0.00 μB in r²SCAN+rVV10. The crystal's gap in HSE06 is zero. The crystal's moments change markedly in HSE06: one on Mo is 1.00 μB, against 0.00 μB in r²SCAN+rVV10.", "In the DFT code's r²SCAN+rVV10, the layer's gap is 0.10 eV with spin–orbit coupling and 0.12 eV without. The gaps alone don't show whether it has inverted the bands. The run with the coupling was started with the spins along the layer's normal.", "A gap from a run that may have left the layer's own state isn't given as a value.", "r²SCAN can give a metal moments that the real one lacks, so the layer's may be false, and so may the gap that it has with them.", "The remaining notes are on the crystal's structure and ground state.", "Against the structure on which the magnetic orders were first compared, the lowest one's relaxation shifts atoms by up to 0.11 Å.", "The ground state's bands, in r²SCAN+rVV10, touch or overlap only slightly, and that functional can close a real gap."]}, "run_times": {"this_property": ["r²SCAN+rVV10 single point, 9 runs (9 atoms, spin-polarised): from 18 s (36 k-points, cell with vacuum) to 2.1 min (960 k-points) on 16 vCPUs (AMD EPYC), summing to 13 min.", "r²SCAN+rVV10 relaxation in a fixed cell, 4 runs (9 atoms, 96 k-points, spin-polarised, cell with vacuum): from 50 s (4 steps) to 70 s (5 steps) on 16 vCPUs (AMD EPYC), summing to 3.9 min.", "r²SCAN+rVV10 single point with band energies, 7 runs (9 atoms, spin-polarised): from 16 s (20 k-points, bands at 15 k-points) to 45 s (36 k-points, bands at 75 k-points, cell with vacuum) on 16 vCPUs (AMD EPYC), summing to 3.6 min.", "HSE06 single point with band energies, 4 runs (9 atoms, spin-polarised): from 74 s (12 k-points, bands at 5 k-points) to 2.9 min (80 k-points, bands at 8 k-points) on 16 vCPUs (AMD EPYC), summing to 7.9 min.", "PBEsol+U single point, 16 runs (9 atoms, spin-polarised): from 9 s (15 k-points) to 36 s (12 k-points, cell with vacuum) on 4 vCPUs (AMD EPYC), summing to 5.2 min.", "PBEsol+U search for the lowest filling of the orbitals, 2 runs (9 atoms, spin-polarised, light settings): 2.1 min (15 k-points) and 7.1 min (12 k-points, cell with vacuum) on 4 vCPUs (AMD EPYC).", "HSE06 single point (9 atoms, 12 k-points, spin-polarised): 63 s on 16 vCPUs (AMD EPYC).", "r²SCAN+rVV10+SOC single point with band energies, 2 runs (9 atoms, 20 k-points): 47 s (bands at 15 k-points) and 74 s (with a search for the band edges over many further k-points) on 16 vCPUs (AMD EPYC).", "Together these used 9.4 vCPU-hours."]}}